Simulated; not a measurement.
{"formula": "La6SnBi", "space_group": "P4/mmm", "property": "optical response and colour of a metal", "method": {"name": "r²SCAN", "program": "dft", "known_error": "In our tests on 21 metals, its reflectance near 633 nm missed the measured one by 4 percentage points in the median, but by 19 to 28 in copper, TiN and AuAl₂, and in an earlier test by 38 in VN."}, "notes": ["The spectrum is that of independent particles, without local fields or spin–orbit coupling. The free electrons' damping isn't calculated, but taken as 0.1 eV. The transitions between bands are smeared by 0.1 eV, and their lifetimes, which would smooth peaks and dips, are left out.", "A reflectance is a flat surface's at normal incidence, and the colour is that of its mirror reflection in daylight. They and ε are means over polarisations. The film is free-standing and has that mean ε, and the sunlight is AM1.5G. The sphere is far smaller than the wavelength, and a value for a range is a mean over photon energy. The dip is the lowest clear local minimum from 390 to 750 nm, and its place is only rough.", "r²SCAN misplaces the f levels of La, so the transitions from or to them are unreliable.", "The lowest plasmon is taken as the first energy at which ε₁ rises through zero with an ε₂ under 2, or under 5 if that zero is sharp. The strongest peak of energy loss can lie far higher. Over 8 eV ε₁ often grazes zero, so the plasmon can be many eV wide, and another zero could have counted. Its energy hasn't been tested against measurement."], "values": {"unscreened_plasma_energy_of_free_electrons_eV": 4.23, "least_unscreened_plasma_energy_over_polarisations_eV": 4.04, "polarisation_of_plasmon_and_onset": "none, as they are those of the mean ε", "lowest_plasmon_eV": 10.02, "interband_onset_eV": null, "reflectance_percent": {"450 nm": 45, "550 nm": 55, "633 nm": 64, "650 nm": 63}, "permittivity_at_633_nm": {"ε1": -9.1, "ε2": 17}, "dip_in_reflectance": {"wavelength_nm": 440, "reflectance_percent": 45}, "interband_ε2": {"0.5 eV": 62, "0.75 eV": 56, "1 eV": 50, "1.25 eV": 28, "1.5 eV": 17, "2 eV": 16, "3 eV": 14, "5 eV": 7.6}, "plasmonic_quality_−ε1/ε2_at_633_nm": 0.54, "colour_CIELAB": {"L*": 80, "a*": 2, "b*": 10, "C*": 10}, "sunlight_absorbed_by_an_opaque_piece_percent": 36, "daylight_through_a_10_nm_film_percent": 31, "width_of_hyperbolic_range_eV": 0.0, "absorption_of_a_small_sphere_in_water_um2_per_um3": {"400 to 700 nm": 20, "700 to 1350 nm": 5.1}, "mean_interband_ε2_from_800_to_2500_nm": 42}, "structure": {"cell": {"a": 5.055, "c": 10.117}, "sites": [["La", "1a", 0, 0, 0], ["La", "1b", 0, 0, 0.5], ["La", "4i", 0, 0.5, 0.246], ["Sn", "1c", 0.5, 0.5, 0], ["Bi", "1d", 0.5, 0.5, 0.5]], "relaxed_in": "r²SCAN", "starting_structure": "a calculated one from the Alexandria database"}, "ground_state": {"method": "r²SCAN", "program": "dft", "energy_above_hull_meV_per_atom": 40, "magnetic_order": "none"}, "notes_on_the_results": {"notes": ["The free electrons' plasma energy is 4.23 eV (4.3 across c and 4.0 along c). With the transitions between bands, the lowest plasmon lies at 10.02 eV, where the mean ε₁ rises through zero and ε₂, with the free electrons' part, is 0.55.", "Up to 8 eV, the mean ε₂ of the transitions between bands has a local peak of 14 at 3.0 eV. It is already over 1 at 0.3 eV, the lowest energy that is looked at, so no onset is given. A clear window, in which it stays under 1 just above the plasmon, is looked for only where the plasmon lies under 5 eV.", "Between 0.5 and 5 eV, a small sphere of it in water absorbs with its most prominent peak at 4.44 eV, where its cross-section for each volume is 63 μm² per μm³ and ε is −3.2 + 6.6i for the polarisation that absorbs most. The sphere's plasmon needs ε₁ near −3.5 and a small ε₂.", "From 2.80 eV to 2.92 eV, ε₁ is negative for one polarisation and positive for another. But to count as hyperbolic it has to be larger in size than ε₂ in both, and no such range is 0.05 eV wide. Within that stretch it comes nearest at 2.88 eV, where ε is −0.61 + 13i across c and 0.61 + 13i along c."]}, "run_times": {"this_property": ["r²SCAN single point with independent-particle optics (8 atoms, 216 k-points, 193 bands, k·p interpolation between the k-points): 2.3 min on 4 vCPUs (AMD EPYC)."]}}